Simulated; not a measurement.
{"formula": "Ta2Pd3Pt4", "space_group": "C2/m", "property": "Bader charges", "method": {"name": "r²SCAN, with Bader's analysis of the density", "program": "our DFT code", "known_error": "In our tests on over 100 crystals, our DFT code's and VASP's mean charges of an element differed by 0.01 e in the median, and by about 0.3 e at most, in perchlorates, where our DFT code's match a calculation with all the electrons."}, "notes": ["A Bader charge is not an oxidation state: in a salt it's usually smaller, and in an alloy it also counts how the atoms share the space.", "Our own script averages the atoms' charges, and gives any maximum of the density on a bond between two like atoms of a non-metal or metalloid to those atoms.", "Electrons between the atoms, as in an electride, count as an atom's unless the density has a maximum there.", "The values leave out spin–orbit coupling."], "structure": {"cell": {"a": 8.856, "b": 3.936, "c": 8.359, "beta": 108.11}, "sites": [["Ta", "4i", 0.3308, 0, 0.7726], ["Pd", "2a", 0, 0, 0], ["Pd", "4i", 0.3313, 0, 0.4441], ["Pt", "4i", 0.0013, 0, 0.3276], ["Pt", "4i", 0.3326, 0, 0.1086]], "relaxed_in": "r²SCAN", "starting_structure": "a calculated one from the Alexandria database"}, "values": {"mean_charges_e": {"Ta": 1.76, "Pd": -0.29, "Pt": -0.66}, "mean_basin_volumes_Å3": {"Ta": 12.2, "Pd": 14.9, "Pt": 17.4}}, "ground_state": {"method": "r²SCAN", "program": "our DFT code", "energy_above_hull_meV_per_atom": 34, "magnetic_order": "none"}, "run_times": {"this_property": ["Our DFT code, r²SCAN single point with Bader charges (9 atoms, 675 k-points): 15 s on 16 vCPUs (AMD EPYC)."]}}